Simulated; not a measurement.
{"formula": "Ga4TiO8", "space_group": "C2/m", "property": "point defect", "of": {"defect": "Cl on O's site", "site": ["O", "4i", 0.4428, 0, 0.0794]}, "method": {"name": "HSE06 supercell at one k-point, with the atoms held where r²SCAN left them after a search in PBEsol, and corrected for its size", "program": "VASP 6.6.1, with our DFT code for the band gap and the permittivities, and pydefect 0.10.1 for the correction"}, "notes": ["Only the nearest neighbours are listed, so longer bonds may be left out.", "In such a compound of Ti, HSE06's gap may be too wide as well as too narrow, and the levels' depths err with it.", "The remaining notes are on the crystal's structure and ground state.", "The gap in r²SCAN is typically 20 to 30% too narrow, by our tests."], "caution": "Some of these results are doubtful; see the notes after them.", "structure": {"cell": {"a": 12.234, "b": 3.023, "c": 9.495, "beta": 124.29}, "sites": [["Ga", "4i", 0.2402, 0, 0.6362], ["Ga", "4i", 0.4642, 0, 0.2877], ["Ti", "2a", 0, 0, 0], ["O", "4i", 0.1076, 0, 0.6891], ["O", "4i", 0.1657, 0, 0.2202], ["O", "4i", 0.3547, 0, 0.5406], ["O", "4i", 0.4428, 0, 0.0794]], "relaxed_in": "r²SCAN", "starting_structure": "a calculated one from the Materials Project"}, "values": {"host_band_gap_eV": 4.26, "stable_charges": [1, 0], "further_charges_may_be_stable": true, "transition_levels": [{"charges": "+1/0", "above_valence_band_eV": 3.63, "below_conduction_band_eV": 0.64}]}, "ground_state": {"method": "r²SCAN", "program": "our DFT code", "energy_above_hull_meV_per_atom": 5, "magnetic_order": "none"}, "notes_on_the_results": {"notes": ["Charges from +1 to −1 were calculated, in a supercell of 65 atoms whose images lie 9.5 Å apart. There, at one mean-value k-point, away from Γ, VASP relaxed twelve defect structures with PBEsol, and then, with r²SCAN, the best at each charge that the defect held. A relaxation stops, often at its first step in the second functional, once it is predicted to gain under 4 meV more in the first or 8 meV in the second, and that gain is counted. One that runs out of steps may have up to 50 meV left. The size correction (after Kumagai and Oba) uses a static permittivity of 10 to 79 by axis. Of three sites it is on the one that is lowest at a charge of +1, by 0.58 and 0.90 eV in PBEsol. Its other charges were started only there, and on another site its levels may differ. Of the four sites that O has, only three were calculated.", "VASP then ran HSE06 on two of the defect's structures and on the perfect cell, with the atoms held. Those are the states that were stable in r²SCAN or might become so, and the hybrid hasn't tested any other charge. The valence-band top is the perfect cell's highest level, moved by r²SCAN's step from its k-point to the true top, and the gap of 4.3 eV is HSE06's by our DFT code.", "As the Fermi level rises through the gap, the defect's charge goes from +1 to 0. (+1/0) lies 3.63 eV above the valence-band top and 0.64 eV below the conduction-band bottom. No negative state was found to be stable in the gap (but no starting structure put a second electron into the first one's distortion).", "Counting from the valence-band top, the study from r²SCAN's energies, in the same gap, has (+1/0) at 3.48 eV. That study's energy at a charge of 0 isn't plain r²SCAN's, whose self-interaction tends to spread a carrier. The trapped electron's energy is taken from its orbital, as calculated in the same structure without that carrier.", "At a charge of +1, it has 1 Ga at 2.22 Å and 2 Ti at 2.59 Å, where O had 1 Ga at 1.84 Å and 2 Ti at 1.98 Å, and lies 0.7 Å off the site. At a charge of 0, with one unpaired electron and 89% of the atoms' spin on two Ti, it has 1 Ga at 2.20 Å and 2 Ti at 2.59 Å, where O had 1 Ga at 1.84 Å and 2 Ti at 1.98 Å, and lies 0.7 Å off the site.", "With self-interaction taken out, the study in r²SCAN traps an electron 0.79 eV from the conduction-band bottom, at a charge of 0. Methods can differ by half an eV or more on such a carrier, even on one structure.", "At a charge of −1 the extra electrons spread widely from each of the search's usual starting structures that settled in PBEsol, whose conduction band lies too low. So four distorted starting structures were relaxed again at a k-point where that band lies 0.05 eV higher. None gave a settled structure with those electrons localised in the gap. A DX centre isn't ruled out."], "on_the_method": {"known_error": "Twenty donors' levels were 0.13 eV from measured ones on average, but the eight deeper than 0.1 eV were 0.3 off and the worst 1.2."}}, "run_times": {"this_property": ["Our DFT code, r²SCAN single point (13 atoms, 81 k-points): 9 s on 4 vCPUs (AMD EPYC).", "Our DFT code, HSE06 single point with band energies (13 atoms, 81 k-points, bands at 1 k-point): 51 s on 16 vCPUs (AMD EPYC).", "Our DFT code, r²SCAN single point with band energies (13 atoms, 135 k-points, bands at 4 k-points): 10 s on 4 vCPUs (AMD EPYC).", "Our DFT code, r²SCAN DFPT Γ-point phonons, permittivity and Born charges with their ground state (13 atoms, 81 k-points, further k-points of its own for the field's response): 31 s on 16 vCPUs (AMD EPYC).", "Our DFT code, r²SCAN DFPT Γ-point phonons with their ground state (13 atoms, 240 k-points): 30 s on 16 vCPUs (AMD EPYC).", "pydefect, finite-size charge corrections, 15 runs: 2 to 3 s each on 4 vCPUs (AMD EPYC), summing to 39 s.", "Its runs, timed or not, include those on the perfect crystal, and the semilocal search for the defect's structures."]}}